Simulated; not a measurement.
{"formula": "CuTaNbTe4", "space_group": "Pm", "property": "electric field gradients and quadrupole couplings", "method": {"name": "r²SCAN", "program": "dft", "known_error": "In our tests on 74 crystals, 83 quadrupole couplings of various elements lay typically 10% from the measured ones, and within 25% four times in five, though small ones can be far off."}, "notes": ["The gradients are for atoms at rest. Vzz is the tensor's principal value of largest size. A coupling is the size of eQVzz/h, for the isotope's tabulated quadrupole moment Q (Stone, IAEA, INDC(NDS)-0833, 2021). A site's number counts its element's sites in the structure's order.", "Spin–orbit coupling is left out, which can move the gradients at and beside Ta and Te. In our tests it moved some heavy elements' by next to nothing, and Bi's in Bi₂Se₃ by over half."], "caution": "Some of these results are doubtful; see the notes after them.", "structure": {"cell": {"a": 6.738, "b": 3.692, "c": 7.333, "beta": 107.55}, "sites": [["Cu", "1a", 0, 0, 0], ["Ta", "1a", 0.2172, 0, 0.4216], ["Nb", "1b", 0.5811, 0.5, 0.4104], ["Te", "1a", 0.4006, 0, 0.128], ["Te", "1a", 0.8968, 0, 0.6323], ["Te", "1b", 0.4044, 0.5, 0.7012], ["Te", "1b", 0.9027, 0.5, 0.2085]], "relaxed_in": "r²SCAN", "starting_structure": "a calculated one, made by putting other elements into a structure from the Materials Project or the Crystallography Open Database and relaxing it with the learned potential PET-OMat"}, "values": {"sites": {"Cu": {"Vzz_1e21_V_per_m2": -1.39, "asymmetry": 0.14, "Vzz_axis": "at 17° to its shortest bond (to Te)", "isotope": "63Cu", "quadrupole_coupling_size_MHz": 7.41, "highest_NQR_line_MHz": 3.72}, "Ta": {"Vzz_1e21_V_per_m2": 7.79, "asymmetry": 0.55, "isotope": "181Ta", "quadrupole_coupling_size_MHz": 597, "highest_NQR_line_MHz": 124}, "Nb": {"Vzz_1e21_V_per_m2": 4.62, "asymmetry": 0.37, "isotope": "93Nb", "quadrupole_coupling_size_MHz": 35.8, "highest_NQR_line_MHz": 5.9}, "Te1": {"Vzz_1e21_V_per_m2": -4.32, "asymmetry": 0.42}, "Te2": {"Vzz_1e21_V_per_m2": 9.29, "asymmetry": 0.99}, "Te3": {"Vzz_1e21_V_per_m2": 7.83, "asymmetry": 0.68}, "Te4": {"Vzz_1e21_V_per_m2": 13.8, "asymmetry": 0.34}}}, "ground_state": {"method": "r²SCAN", "program": "dft", "energy_above_hull_meV_per_atom": 42, "magnetic_order": "none"}, "notes_on_the_results": {"notes": ["By Löwdin's projections, Cu's d orbitals hold 9.79 electrons, and dxy + dx²−y² − (dxz + dyz)/2 − dz² is +0.06, with z along the axis of Vzz. These counts move charge from anions to cations, so they compare only between sites with like neighbours, and to about 0.03 electron. A positive imbalance makes Vzz more positive, but uneven p orbitals, which aren't counted, often outweigh it.", "At Ta, Nb, Te1, Te2, Te3 and Te4, a coarser mesh of k-points may change the gradient by up to a quarter, or by 0.04 × 10²¹ V/m² where it is small.", "Where the asymmetry is near 1, Vzz's sign and axis say little."]}, "run_times": {"this_property": ["r²SCAN single point with electric field gradients, 2 runs (7 atoms): 24 s (1,080 k-points) and 45 s (2,288 k-points) on 16 vCPUs (AMD EPYC).", "r²SCAN single point (7 atoms, 490 k-points): 55 s on 4 vCPUs (AMD EPYC).", "Together these used 22 vCPU-minutes."]}}